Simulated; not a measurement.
{"formula": "GdAg2In", "space_group": "Fm-3m", "property": "magnetic ground state among collinear orders", "method": {"name": "r²SCAN", "program": "dft", "known_error": "On compounds whose moments are Gd's in our tests, it told rightly whether a magnet has a net moment or is an antiferromagnet in 74 of 88, and gave a net moment to 14 of the 68 antiferromagnets. Its competing phases and elements may have used one too. Put on one zero, their energies agreed within 0.13 meV per atom in nine of ten, but about one magnetic run in fifty ended in another state."}, "notes": ["The moments are spins alone, and a site's is that within a sphere whose radius is about 0.4 of its atom's shortest bond.", "r²SCAN can choose the wrong magnetic order in a metal."], "caution": "Some of these results are doubtful; see the notes after them.", "values": {"magnetic_order": "antiferromagnetic", "kind_of_order_is_decided_in_this_method": true, "net_moment_μB_per_formula_unit": 0.0, "site_moments_μB": {"Gd": [7.13, -7.13]}, "list_of_orders": [{"order": "the ground state's order (spins opposed in half of the Gd–Gd pairs at 4.95 Å and all at 6.99 Å)", "energy_meV_per_magnetic_atom": -15.3}, {"order": "spins opposed in 2/3 of the Gd–Gd pairs at 4.95 Å and 1/3 at 6.99 Å", "energy_meV_per_magnetic_atom": -14.6}, {"order": "spins opposed in 2/3 of the Gd–Gd pairs at 4.95 Å and none at 6.99 Å", "energy_meV_per_magnetic_atom": -13.0}, {"order": "parallel spins", "energy_meV_per_magnetic_atom": 0}]}, "structure": {"cell": {"a": 6.994}, "sites": [["Gd", "4a", 0, 0, 0], ["Ag", "8c", 0.25, 0.25, 0.25], ["In", "4b", 0.5, 0.5, 0.5]], "relaxed_in": "r²SCAN", "starting_structure": "a measured one from the Crystallography Open Database"}, "ground_state": {"method": "r²SCAN", "program": "dft", "energy_above_hull_meV_per_atom": 0}, "notes_on_the_results": {"notes": ["By their coarse meshes of k-points, the list's energies can be several meV off.", "Spins are opposed in half of the Gd–Gd pairs at 4.95 Å and in all at 6.99 Å. The spins form alternating (111) layers, 4.0 Å apart.", "This is the lowest state found from four collinear starts. The list's distances and energies, per Gd, are from rougher runs with fewer k-points, on the structure relaxed from parallel spins. With the full k-points, and relaxed only where that promised a gain, this state lies 13.9 meV per Gd below parallel spins. Relaxing this order promised next to no gain, so its structure is the one to which the parallel start relaxed."]}}